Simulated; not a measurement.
{"formula": "Y2TiAl3", "space_group": "R-3m", "property": "magnetic ground state among collinear orders", "method": {"name": "r²SCAN", "program": "dft", "known_error": "On metals with no moment on V to Ni or in an f shell in our tests, it told rightly whether a magnet has a net moment or is an antiferromagnet in 4 of 7, gave moments to 7 of 18 that have no magnetic order, and made weak magnets' moments several times too large. Its competing phases and elements may have used one too. Put on one zero, their energies agreed within 0.13 meV per atom in nine of ten, but about one magnetic run in fifty ended in another state."}, "notes": ["The moments are spins alone, and a site's is that within a sphere whose radius is about 0.4 of its atom's shortest bond."], "caution": "Some of these results are doubtful; see the notes after them.", "structure": {"cell": {"a": 5.674, "c": 13.544}, "sites": [["Y", "6c", 0, 0, 0.372], ["Ti", "3a", 0, 0, 0], ["Al", "9d", 0.5, 0, 0.5]], "relaxed_in": "r²SCAN", "starting_structure": "a calculated one from the Alexandria database"}, "values": {"magnetic_order": "antiferromagnetic", "kind_of_order_is_decided_in_this_method": true, "net_moment_μB_per_formula_unit": 0.0, "site_moments_μB": {"Y": [0.05, -0.05], "Ti": [0.69, -0.69]}, "list_of_orders": [{"order": "the ground state's order (spins opposed in all of the Ti–Ti pairs at 5.57 Å)", "energy_meV_per_magnetic_atom": -19.9}, {"order": "no moments", "energy_meV_per_magnetic_atom": 0}]}, "ground_state": {"method": "r²SCAN", "program": "dft", "energy_above_hull_meV_per_atom": 0}, "notes_on_the_results": {"notes": ["By their coarse meshes of k-points, the list's energies can be several meV off.", "Spins are opposed in all of the Ti–Ti pairs at 5.58 Å and in none at 5.67 Å. The spins form alternating (001) layers, 4.5 Å apart. Only some starts reach its moments, and DFT often gives such a metal moments that the real one lacks, so this one's may not be real.", "This is the lowest state found from seven collinear starts. The list's distances and energies, per Ti, are from rougher runs with fewer k-points, on the structure relaxed from parallel spins. With the two compared states relaxed and with the full k-points, this state lies 22 meV per Ti below the state without moments."]}}